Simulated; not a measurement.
{"property": "binding of a point defect to a dislocation", "host": "InP", "host_structure": "zinc-blende", "dislocation": "perfect screw dislocation", "burgers_vector": "1/2⟨110⟩, 4.18 Å long", "line": "⟨110⟩", "form": "glide set, reconstructed with a double period, which in r²SCAN lies 0.01 eV/Å above the lowest form found", "defect": "Cd in place of In", "series": ["Substitutes for In, and its vacancy, at the perfect screw dislocation (glide set) in InP, by defect", "Cd in place of In at the dislocations of InP, by dislocation"], "definition": "The defect's energy in the perfect crystal less that at its best place found at the core, each over the same cell without it, so that a positive value means attraction. The defect is defined by the atoms added and removed, and may take any shape. The main value has the Fermi level at the middle of each method's own gap, and on each side the charge that HSE06 makes stable there, among those found. The cores' own bands keep their filling.", "cell": "A periodic cell of 576 atoms, 16.7 Å long along the line, has two straight dislocations of opposite sign. Each lies 20 Å from the nearest other, and the cell was strained to cancel its mean stress, except along the line. They were begun undissociated, and the cell is too small for widely split partials. One dislocation takes the defect.", "method": "Plane-wave PAW DFT in our DFT code, at 0 K, with no vibrations or spin–orbit coupling. Every run has a cutoff of 330 eV (the middle of its fade, and below the program's default for many elements) and Gaussian smearing of 0.01 eV. r²SCAN relaxed the structures, at its own lattice. The values in HSE06 and a dielectric-dependent r²SCAN hybrid (10.3% exact exchange, which is 1/ε∞ in r²SCAN) are single points on those. Each supercell's energy follows our DFT code's search for lower electronic states, magnetic ones included. The reference is a perfect supercell of 576 atoms with the same length along the line. Forces are under 0.02 eV/Å, at the k-point (¼, ¼, ¼). Charged cells have Kumagai and Oba's correction, with r²SCAN's static permittivity (a mean of 12.7), and the two cells are aligned by the potential at the atoms farthest from the cores. A charge counts only where our own test finds its carriers bound to the defect, and not spread through the cell or along a core. A carrier that only a hybrid's own relaxation would trap is missed.", "search": "At the core the learned potential PET-MAD made 64 relaxations, from unlike sites and from random leaps. At each charge of the main search another learned potential relaxed 44 starts. DFT relaxed 35 structures: the lowest of those and some sites picked for their strain or bonding, and at other charges its own lowest and some with a bond opened. The perfect crystal was searched likewise, with 4 in DFT.", "known_errors": "This kind of calculation missed its small check against measurements. In Si, r²SCAN binds neutral O 44% and neutral B 90% more strongly than measured, and neutral Au 53% more weakly, though measurements average over sites. A weaker check of sites, mostly against images of nitride alloys, passed with 9 of 10: in eight cases in GaN, AlN and diamond (four from one experiment) r²SCAN puts the solute on the observed side of the core, as its size alone would, and in GaN it picks the dislocation that gathers more Al, but not the one that gathers more Mg. Binding energies in other hosts, and the charge levels, are unchecked. In 15 repeats, a cell with 1.8 times the atoms changed r²SCAN's binding by 0.025 eV (3%) on average, and by up to 0.08 eV (20%) for a charged dopant in GaAs. In 5, a longer line changed it by 0.016 eV (1%) on average. In 29 random cases, two searches from different seeds, one twice as wide and neither with exchanges of atoms, gave main values within 0.05 eV in 25. For a vacancy and an interstitial in SiC they differed by 0.6 and 0.7 eV (19 and 66%). In 6 cases the energy at some charge differed by over 0.1 eV, so the other charges and the levels are less sure. On 67 bindings in 14 semiconductors, r²SCAN in VASP differed by 0.024 eV (2%) on average, and at most by 0.18 eV (43%), for Cu in InP. That leaves out five in which VASP ended in another spin state, and those in which it gave no value. In 58 tests of r²SCAN, PBEsol and RPBE on small cells, these settings gave forces within 0.5% of those at 600 eV with the default cores.", "charge": {"at_the_core": 1, "in_the_perfect_crystal": -1}, "binding_energy_eV": {"r²SCAN": 0.47, "HSE06": 0.78, "dielectric-dependent r²SCAN hybrid": 0.58}, "agreement": "All find attraction. They span 0.31 eV, or 51% of their mean size.", "by_charge": {"+3": {"r²SCAN at the core": "3 P at 2.47–2.51 Å, 0.0 μB, but not stable while the clean core is neutral, so the core itself may hold these carriers", "r²SCAN in the perfect crystal": "not calculated"}, "+2": {"r²SCAN at the core": "3 P at 2.46–2.52 Å, 1.0 μB, but not stable while the clean core is neutral, so the core itself may hold these carriers", "r²SCAN in the perfect crystal": "not calculated"}, "+1": {"r²SCAN at the core": "3 P at 2.47–2.50 Å, 0.0 μB", "r²SCAN in the perfect crystal": "leaves holes in a band"}, "0": {"r²SCAN at the core": "3 P at 2.47–2.51 Å, 1.0 μB", "r²SCAN in the perfect crystal": "leaves holes in a band"}, "−1": {"r²SCAN at the core": "4 P at 2.58–2.69 Å, 0.0 μB", "r²SCAN in the perfect crystal": "4 P at 2.56 Å, 0.0 μB", "binding_eV": {"r²SCAN": 0.29, "HSE06": 0.31}}}, "charge_levels": {"about": "Transitions between the charges that count, in eV above the perfect crystal's valence edge, so with no shallow, hydrogen-like ones. HSE06 has only the charges that r²SCAN makes stable, or nearly so, in or near its gap, at the core or in the crystal. The core's are given only within the window in which the clean core stays neutral, as judged by the clean array's bands and by opening a bond to trap two carriers.", "r²SCAN": {"crystal's_gap": 1.03, "in_the_perfect_crystal": "none found", "window": [0.25, 0.93], "at_the_core": {"+1/−1": 0.6}, "binding_eV_with_the_Fermi_level_at_the_window's_ends": [1.0, 0.29]}, "HSE06": {"crystal's_gap": 1.36, "in_the_perfect_crystal": "none found", "window": [0.55, 1.25], "at_the_core": {"+1/−1": 0.92}, "binding_eV_with_the_Fermi_level_at_the_window's_ends": [1.04, 0.31]}}, "by_place": {"about": "r²SCAN's binding at each unlike place that it relaxed, with the charge −1 there and in the perfect crystal.", "columns": ["x from the core's middle (Å)", "y", "the clean site's volume (% over the crystal's)", "nearest atoms", "binding (eV)"], "rows": [[2.6, 0.7, 5.9, "4 P at 2.58–2.69 Å", 0.29], [0.2, -2.7, 6.1, "4 P at 2.58–2.70 Å", 0.29], [-1.1, 0.8, 11.0, "4 P at 2.55–2.89 Å", 0.01], [-1.3, 1.0, 11.0, "3 P + 1 In at 2.52–2.93 Å", 0.01], [-1.4, 0.9, 10.8, "3 P + 1 In at 2.52–2.93 Å", 0.01], [-1.2, 0.8, 10.8, "4 P at 2.56–2.88 Å", 0.01], [10.0, -9.5, 0.1, "4 P at 2.55–2.56 Å", 0.01, "between the dislocations"], [-4.9, 0.8, -2.7, "4 P at 2.53–2.60 Å", -0.08]]}, "structures_in_r²SCAN": {"about": "Of the main states. Atoms are given in Å from the guest, with z along the line, and at the core y normal to {111}. The crystal's nearest neighbours are 2.56 Å apart. A Löwdin charge depends on its basis, and suits only a comparison of the two places.", "clean_core": {"period_ang": 8.35, "in_8.35_ang_of_line": {"rings_of_3_4_5_or_7_atoms": {"5": 4, "7": 8}, "atoms_without_their_four_usual_neighbours": {"In bonded to 1 In and 3 P": 2, "P bonded to 3 In and 1 P": 2}}, "shortest_and_longest_bonds_ang": {"In–P": [2.52, 2.69], "P–P": [2.26, 2.26], "In–In": [2.95, 2.95]}, "least_and_greatest_bond_angle_deg": [90, 128]}, "at_the_core": {"ang_from_the_core's_middle": 1.9, "clean_site's_Voronoi_volume_percent_over_the_crystal's": 10.8, "clean_site's_neighbours": {"In": 1, "P": 3}, "electron's_potential_energy_at_the_clean_site_over_the_far_atoms'_eV": 0.17, "nearest_atoms": "3 P at 2.47–2.50 Å", "ang_off_its_site": 0.98, "host_atoms_that_moved_over_0.3_bonds": 1, "Lowdin_charge_e": 1.23, "moment_added_to_the_cell_muB": 0.0, "charge_correction_eV": 0.06, "atoms": ["Cd 0.00 0.00 0.00", "P -2.07 -1.12 0.77", "P 0.34 2.45 -0.09", "P 1.96 -1.35 -0.77", "In -3.23 -0.21 -1.41", "P 2.02 -1.36 -3.00", "In -0.94 3.22 2.02", "In -0.92 3.25 -2.12", "P -1.96 -1.05 -3.47", "In 4.13 -0.36 0.48", "In 2.77 3.13 -0.63", "In 1.81 -3.84 -0.18", "In -1.86 -3.63 1.28", "In -3.30 -0.19 2.75", "P -3.29 2.33 -1.79", "In 0.28 -0.11 -4.43"]}, "in_the_perfect_crystal": {"nearest_atoms": "4 P at 2.56 Å", "ang_off_its_site": 0.0, "host_atoms_that_moved_over_0.3_bonds": 0, "Lowdin_charge_e": 1.3, "moment_added_to_the_cell_muB": 0.0, "charge_correction_eV": 0.06, "atoms": ["Cd 0.00 0.00 0.00", "P 1.21 -0.85 -2.09", "P 1.21 -0.85 2.09", "P -2.41 -0.85 0.00", "P 0.00 2.56 0.00", "In 0.02 -0.01 4.16", "In 0.02 -0.01 -4.16", "In -2.42 -3.38 0.00", "In -3.61 -0.01 2.06", "In -3.61 -0.01 -2.06", "In 1.21 -3.38 -2.10", "In -1.19 3.41 2.06", "In 1.21 -3.38 2.10", "In -1.19 3.41 -2.06", "In 2.38 3.41 0.00", "In 3.59 -0.02 -2.10", "In 3.59 -0.02 2.10"]}}, "run_times": ["r²SCAN relaxation of the host alone in the dipole's cell, with a search for lower electronic states, in our DFT code (576 atoms): 54 s on one H200.", "a search of a defect's sites and shapes, with the learned potential PET-MAD, 2 runs (576 atoms): 158 to 373 s each on 16 vCPUs (AMD EPYC).", "r²SCAN relaxation of the defect in the dipole's cell, with a search for lower electronic states, in our DFT code, 35 runs (576 atoms): 50 to 154 s each on one H100.", "relaxations with a learned potential, and not DFT, 8 runs (576 atoms): 3 to 10 s each on one shared H100.", "r²SCAN relaxation of the host after the guest has left, in the dipole's cell, with a search for lower electronic states, in our DFT code, 4 runs (576 atoms): 61 to 99 s each on one H100.", "HSE06 single point of the defect in the dipole's cell, with a search for lower electronic states, in our DFT code, 3 runs (576 atoms): 118 to 131 s each on one H100.", "HSE06 single point of the host alone in the dipole's cell, with a search for lower electronic states, in our DFT code (576 atoms): 109 s on one H200.", "r²SCAN relaxation of carriers that the clean core traps, in the dipole's cell, with a search for lower electronic states, in our DFT code, 3 runs (576 atoms): 59 to 450 s each on one H200.", "r²SCAN relaxation of carriers that the clean core traps, in the dipole's cell, with a search for lower electronic states, in our DFT code (576 atoms): 65 s on one H100.", "HSE06 single point of carriers that the clean core traps, in the dipole's cell, with a search for lower electronic states, in our DFT code, 2 runs (576 atoms): 107 to 114 s each on one H200.", "dielectric-dependent r²SCAN hybrid single point of the defect in the dipole's cell, with a search for lower electronic states, in our DFT code (576 atoms): 162 s on one H100.", "dielectric-dependent r²SCAN hybrid single point of the host alone in the dipole's cell, with a search for lower electronic states, in our DFT code (576 atoms): 151 s on one H100.", "r²SCAN relaxation of the host alone in the perfect supercell, with a search for lower electronic states, in our DFT code (576 atoms): 46 s on one H100.", "r²SCAN relaxation of the defect in the perfect supercell, with a search for lower electronic states, in our DFT code, 4 runs (576 atoms): 50 to 115 s each on one H100.", "HSE06 single point of the defect in the perfect supercell, with a search for lower electronic states, in our DFT code (576 atoms): 125 s on one H100.", "HSE06 single point of the host alone in the perfect supercell, with a search for lower electronic states, in our DFT code (576 atoms): 111 s on one H200.", "dielectric-dependent r²SCAN hybrid single point of the defect in the perfect supercell, with a search for lower electronic states, in our DFT code (576 atoms): 166 s on one H100.", "dielectric-dependent r²SCAN hybrid single point of the host alone in the perfect supercell, with a search for lower electronic states, in our DFT code (576 atoms): 148 s on one H200."]}